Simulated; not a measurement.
{"formula": "Hf2Co3Ru", "space_group": "R-3m", "property": "electric field gradients and quadrupole couplings", "method": {"name": "r²SCAN", "program": "dft", "known_error": "In our tests on 74 crystals, none a known magnet or with a U, 83 quadrupole couplings lay typically 10% from the measured ones, but small ones can be far off, and in four salts with nearly degenerate d orbitals Fe's Mössbauer splittings were mostly 1.6 to 3 times too large."}, "notes": ["The gradients are for atoms at rest. Vzz is the tensor's principal value of largest size. A coupling is the size of eQVzz/h, for the isotope's tabulated quadrupole moment Q (Stone, IAEA, INDC(NDS)-0833, 2021).", "Spin–orbit coupling is left out, which can move the gradients at and beside Hf. In our tests it moved some heavy elements' by next to nothing, and Bi's in Bi₂Se₃ by over half.", "The gradients are those of the magnetic state, whose order, uneven filling of the orbitals or slight distortion can give a site a gradient or an asymmetry that the structure's symmetry forbids. Where it makes a site's atoms differ, the largest is given. An NQR line leaves out the hyperfine field of that order, which would split it.", "The remaining notes are on the crystal's structure and ground state.", "r²SCAN puts the magnetic metals Cr, Fe and Co too low in energy beside many of their compounds, so one that has been made can seem unstable, most of all where that element is among its competing phases.", "r²SCAN can give a metal moments that are too large, or that the real one lacks, and can choose the wrong order."], "caution": "Some of these results are doubtful; see the notes after them.", "structure": {"cell": {"a": 4.888, "c": 12.524}, "sites": [["Hf", "6c", 0, 0, 0.3773], ["Ru", "3a", 0, 0, 0], ["Co", "9d", 0.5, 0, 0.5]], "relaxed_in": "r²SCAN", "starting_structure": "a guess, made by putting other elements into a known structure and scaling its cell"}, "values": {"sites": {"Hf": {"Vzz_1e21_V_per_m2": 2.06, "asymmetry": 0.0, "isotope": "177Hf", "quadrupole_coupling_size_MHz": 168, "highest_NQR_line_MHz": 36.0}, "Ru": {"Vzz_1e21_V_per_m2": -7.74, "asymmetry": 0.0, "isotope": "101Ru", "quadrupole_coupling_size_MHz": 86.1, "highest_NQR_line_MHz": 25.8}, "Co": {"Vzz_1e21_V_per_m2": -5.45, "asymmetry": 0.12, "Vzz_axis": "at 43° to its shortest bond (to Co)", "isotope": "59Co", "quadrupole_coupling_size_MHz": 55.3, "highest_NQR_line_MHz": 11.8}}}, "ground_state": {"method": "r²SCAN", "program": "dft", "energy_above_hull_meV_per_atom": 123, "magnetic_order": "ferromagnetic"}, "notes_on_the_results": {"notes": ["Among the atoms of Co, Vzz lies along 3 different directions.", "By Löwdin's projections, Co's d orbitals hold 7.74 electrons, and dxy + dx²−y² − (dxz + dyz)/2 − dz² is −0.02, with z along the axis of Vzz. These counts move charge from anions to cations, so they compare only between sites with like neighbours, and to about 0.03 electron. A positive imbalance makes Vzz more positive, but uneven p orbitals, which aren't counted, often outweigh it.", "At Hf and Ru, a coarser mesh of k-points may change the gradient by up to a quarter, or by 0.04 × 10²¹ V/m² where it is small."]}, "run_times": {"this_property": ["r²SCAN single point with electric field gradients, 2 runs (6 atoms, spin-polarised): 42 s (13×13×13 k-mesh) and 76 s (17×17×17 k-mesh) on 16 vCPUs (AMD EPYC).", "r²SCAN single point (6 atoms, 1,024 k-points, spin-polarised): 75 s on 4 vCPUs (AMD EPYC).", "Together these used 36 vCPU-minutes."]}}